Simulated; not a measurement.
{"formula": "Sr2LaSbO6", "space_group": "P2_1/c", "property": "band gap under pressure", "method": {"name": "r²SCAN, from cells of slightly less and more volume with the shape and atoms relaxed, at 0 K", "program": "dft", "known_error": "In our tests of r²SCAN on nine mostly stiff crystals without moments, the gap's dE/d ln V was on average 1.0 eV from the measured one and its dE/dP 7 meV per GPa, though a soft crystal's error per GPa can be many times that."}, "notes": ["The slopes leave out spin–orbit coupling, which can change them.", "The remaining notes are on the crystal's structure and ground state.", "The gap in r²SCAN is typically 20 to 30% too narrow, by our tests."], "caution": "The crystal's structure or ground state is in some doubt; see the notes after the results.", "values": {"gap_slope_with_pressure_meV_per_GPa": 36.1, "gap_slope_with_log_volume_eV": -4.71, "least_direct_gap_slope_with_log_volume_eV": -5.84, "hydrostatic_bulk_modulus_GPa": 130}, "structure": {"cell": {"a": 5.907, "b": 6.055, "c": 10.266, "beta": 124.69}, "sites": [["Sr", "4e", 0.2618, 0.0444, 0.7492], ["La", "2a", 0, 0, 0], ["Sb", "2d", 0.5, 0, 0.5], ["O", "4e", 0.1792, 0.0369, 0.2742], ["O", "4e", 0.2745, 0.6859, 0.0463], ["O", "4e", 0.3758, 0.229, 0.0557]], "relaxed_in": "r²SCAN", "starting_structure": "a calculated one from the Materials Project"}, "ground_state": {"method": "r²SCAN", "program": "dft", "energy_above_hull_meV_per_atom": 0, "band_gap_eV": 4.49, "band_gap_with_spin_orbit_eV": 4.49, "magnetic_order": "none"}, "notes_on_the_results": {"notes": ["With 2% less and more volume (steps of 0.02 in ln V), and the shape and atoms relaxed, the pressure changes by +2.72 and −2.49 GPa, which is a bulk modulus of 130 GPa. Each 1% of volume changes a by 0.34%, b by 0.30% and c by 0.34%, and the angles too.", "The r²SCAN gap changes by +92 meV when squeezed and by −96 meV when stretched, so dE/d ln V is −4.71 eV and dE/dP is 36.1 meV per GPa.", "The least direct gap changes by +116 meV when squeezed and by −118 meV when stretched, so its dE/d ln V is −5.84 eV and its dE/dP is 44.8 meV per GPa.", "The remaining notes are on the crystal's structure and ground state.", "Learned potentials relaxed some other structures of this formula and put them higher, and DFT didn't calculate them, so one may still be lower."]}, "run_times": {"this_property": ["r²SCAN relaxation in a fixed cell, 7 runs (20 atoms, 140 k-points): from 14 s (1 step) to 24 s (4 steps) on 16 vCPUs (AMD EPYC), summing to 2.3 min.", "r²SCAN single point with band energies, 3 runs (20 atoms, 36 k-points): from 9 s (bands at 59 k-points) to 12 s (bands at 81 k-points) on 16 vCPUs (AMD EPYC), summing to 32 s.", "Together these used 46 vCPU-minutes."]}}